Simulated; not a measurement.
{"formula": "MgTiO(BO3)", "space_group": "P2_1/c", "property": "band gap", "method": {"name": "HSE06, without phonons or spin–orbit coupling", "program": "dft", "known_error": "In our tests on seven magnetic oxides of Ti or V, HSE06's gap was 0.9 to 2.2 eV wider than the measured one."}, "notes": ["Whether the gap is direct is judged in the zone of the magnetic cell, which is twice as large as the crystal's primitive cell and folds its bands.", "Excitations within a partly filled d shell can absorb light far below this gap.", "The remaining notes are on the crystal's structure and ground state.", "r²SCAN+U can choose the wrong magnetic order, or give one to a crystal that really has none.", "A U can give moments to a compound with one d electron that really has none, as it does the metal SrVO₃, and VO₂, whose ions really pair.", "With a U, an order of the d orbitals can distort a crystal far more than it really does."], "values": {"band_gap_eV": 2.91, "gap_type": "indirect", "least_direct_gap_eV": 2.94, "sizes_of_the_largest_moments_within_atomic_spheres_μB": {"Ti": 0.69}}, "structure": {"cell": {"a": 3.14, "b": 9.323, "c": 9.982, "beta": 108.22}, "sites": [["Mg", "4e", 0.0642, 0.0982, 0.3093], ["Ti", "4e", 0.3139, 0.6222, 0.569], ["B", "4e", 0.3801, 0.1667, 0.6258], ["O", "4e", 0.1308, 0.0001, 0.8856], ["O", "4e", 0.2555, 0.2349, 0.4931], ["O", "4e", 0.3789, 0.0233, 0.6337], ["O", "4e", 0.4957, 0.7489, 0.2529]], "relaxed_in": "r²SCAN+U (U = 1.4 eV on Ti)", "starting_structure": "a calculated one from the Open Quantum Materials Database"}, "ground_state": {"method": "r²SCAN+U", "program": "dft", "energy_above_hull_meV_per_atom": 0, "band_gap_eV": 1.94, "magnetic_order": "antiferromagnetic"}, "notes_on_the_results": {"notes": ["The remaining notes are on the crystal's structure and ground state.", "The crystal's relaxation began in space group Pnma with 28 atoms in the primitive cell, and didn't keep that symmetry."]}, "run_times": {"this_property": ["HSE06 single point with band energies (56 atoms, 20 k-points, bands at 5 k-points, spin-polarised): 3.6 min on 32 vCPUs (AMD EPYC)."]}}